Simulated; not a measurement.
{"formula": "Sr2NiTeO6", "space_group": "C2/m", "property": "vacancy", "of": {"defect": "Te vacancy", "charge": 0}, "method": {"name": "r²SCAN+U (U = 2.4 eV on Ni) supercell, relaxed in a fixed cell", "program": "dft", "known_error": ""}, "notes": ["It is in an antiferromagnetic supercell of 80 atoms that repeats every 11.2 Å.", "No start put an electron or a hole on a chosen atom, so a lower state in which one is trapped may have been missed.", "In the compound the chemical potential of Te is at most its element's, and wherever it is lower, the vacancy costs less by as much.", "Only the neutral defect was calculated, though in a crystal with a gap a charged one may cost less.", "The values leave out spin–orbit coupling.", "The remaining notes are on the crystal's structure and ground state.", "In our tests on oxides of divalent Mn or Ni, the gap in r²SCAN with a U was mostly too narrow, by up to 1.8 eV.", "r²SCAN+U can choose the wrong magnetic order, or give one to a crystal that really has none."], "structure": {"cell": {"a": 9.681, "b": 5.584, "c": 5.649, "beta": 125.54}, "sites": [["Sr", "4i", 0.2503, 0, 0.7475], ["Ni", "2a", 0, 0, 0], ["Te", "2d", 0, 0.5, 0.5], ["O", "4i", 0.2595, 0, 0.2026], ["O", "8j", 0.0302, 0.2581, 0.2915]], "relaxed_in": "r²SCAN+U (U = 2.4 eV on Ni)", "starting_structure": "a calculated one from the Materials Project"}, "values": {"formation_energy_with_its_atom_put_in_its_element_eV": 10.6, "the_same_with_no_atom_moved_eV": 13.33, "element_as": "trigonal Te (space group P3_121)", "change_of_net_moment_muB": 0.0}, "ground_state": {"method": "r²SCAN+U", "program": "dft", "energy_above_hull_meV_per_atom": 0, "magnetic_order": "antiferromagnetic"}, "notes_on_the_results": {"notes": ["Relaxing moves the nearest atoms: 6 O by between 0.80 Å inwards and 0.24 Å outwards. That counts only the distance from the site, and the whole move is up to 1.49 Å. The distances that shorten by 0.4 Å or more, to under 3.6 Å, are 1 Sr–Sr from 3.99 to 3.56 Å, 1 O–Sr from 2.97 to 2.56 Å, 2 O–O from 2.72 to 1.46 Å, 1 O–Sr from 4.59 to 3.11 Å, 1 O–Sr from 4.78 to 3.58 Å, 1 Ni–O from 4.20 to 3.29 Å and 4 more, which may include new bonds.", "The crystal's gap in r²SCAN+U is 2.96 eV, and the vacancy leaves 6.0 electrons in it, about 0.6 eV above the valence band (from 0.3 to 1.0 eV in this cell), and 2.0 empty states in it, about 1.3 eV above the valence band. Further filled levels lie up to about 0.3 eV above the valence band.", "The vacancy is set against the supercell relaxed without it, which lies 0.02 eV under the undistorted crystal. A learned potential (PET-OMat) gave DFT its first guess. It finds the crystal itself ready to distort, as DFT does, so it didn't look for other minima, and one may be lower. Eight further starting structures for DFT had a new bond or two between the vacancy's anions, or one anion moved into the empty site. One of the second kind gave the lowest form. Its lead over the other forms may include the crystal's own gain. Also relaxed: the same site from a starting structure with bonded anions, 0.18 eV higher (its largest move is O's 1.71 Å, its shortest new contact is O–O at 1.33 Å and its highest filled level lies about 0.8 eV above the valence band); the same site from a starting structure with bonded anions, 0.29 eV higher (its largest move is O's 1.57 Å, its shortest new contact is O–O at 1.38 Å and its highest filled level lies about 1.1 eV above the valence band); the same site from a starting structure with bonded anions, 0.36 eV higher (its largest move is O's 1.43 Å, its shortest new contact is O–O at 1.32 Å and its highest filled level lies about 0.8 eV above the valence band); the same site from its first guess, 0.38 eV higher; the same site from a starting structure with bonded anions, 0.54 eV higher; the same site from the undistorted crystal, 0.83 eV higher."]}, "run_times": {"this_property": ["The learned potential PET-OMat, relaxations of a supercell with a vacancy (79 atoms, 1 defect position): 61 s on 16 vCPUs (AMD EPYC).", "r²SCAN+U relaxation in a fixed cell, 11 runs (9 k-points, spin-polarised): from 45 s (79 atoms, 6 steps) to 9.0 min (79 atoms, 21 steps) on 16 vCPUs, summing to 55 min.", "r²SCAN+U single point, 6 runs (spin-polarised): from 8 s (20 atoms, 36 k-points) to 3.8 min (79 atoms, 9 k-points) on 16 vCPUs, summing to 8.8 min.", "Together these used 17 vCPU-hours.", "Its runs, timed or not, include those on the perfect crystal, but not any shared ones behind its element's energy."]}}